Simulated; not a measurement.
{"formula": "Ta2MnFe", "space_group": "Fm-3m", "property": "magnetocrystalline anisotropy and orbital moments", "method": {"name": "r²SCAN with spin–orbit coupling, in the projected form, by second variation, summed by tetrahedra", "program": "dft", "known_error": "On 20 ferromagnetic metals in our tests, given their measured structures and orders, it had the measured easy direction for 16 and the anisotropy constant within a factor of two for 10, but another order can reverse its sign. r²SCAN has no unique form for spins that can tilt. On 60 random magnets with small cells, in the DFT code but with smearing, older PAW data and coarser k-meshes, the spin–orbit part in its multicollinear form, which we trust less, differed from the projected form's by a median of 21%, and had the other sign for 6. In the projected form, second variation came within 10% of self-consistent runs for 56 of the 58 of those that had both."}, "notes": ["With so heavy an element, second variation can be a third off a self-consistent result.", "The anisotropy is for 0 K, and includes the dipolar energy. We haven't tested the orbital moments against measurements.", "The remaining notes are on the crystal's structure and ground state.", "r²SCAN puts the magnetic metals Cr, Fe and Co too low in energy beside many of their compounds, so one that has been made can seem unstable, most of all where that element is among its competing phases.", "r²SCAN can give a metal moments that are too large, or that the real one lacks, and can choose the wrong order."], "structure": {"cell": {"a": 6.105}, "sites": [["Ta", "8c", 0.25, 0.25, 0.25], ["Mn", "4a", 0, 0, 0], ["Fe", "4b", 0.5, 0.5, 0.5]], "relaxed_in": "r²SCAN", "starting_structure": "a calculated one from the Alexandria database"}, "values": {"anisotropy_constant_MJ_per_m3": 3.99, "anisotropy_energy_meV_per_magnetic_atom": 1.4, "easy_axis": "c", "direction_is_clear_of_the_k_point_error": true, "orbital_moments_μB": {"spins along c": {"Mn": -0.007, "Fe": 0.04}, "spins along a": {"Mn": -0.004, "Fe": 0.041}}}, "ground_state": {"method": "r²SCAN", "program": "dft", "energy_above_hull_meV_per_atom": 44, "magnetic_order": "antiferromagnetic"}, "notes_on_the_results": {"notes": ["In the calculated order, spins are opposed in 2/3 of the Fe–Fe pairs at 4.32 Å and in none at 6.10 Å. The real crystal's pattern can be another.", "Spin–orbit coupling is added to the collinear state by second variation. In r²SCAN the spin moments within atomic spheres are Mn ±0.15, Fe ±1.56 μB.", "The easy axis is c. Spins at right angles to it, along a, cost 1.42 meV per magnetic atom more, so K = 3.99 MJ/m³, to within about 0.12 from the k-points and how they are summed. The order has less symmetry than the crystal, and this is for the domain whose spins are reversed by the shortest step along [011] and kept by that along [110].", "In meV per magnetic atom, the energy along a less that along c is made of +1.38 from spin–orbit coupling in second variation with smearing, +0.04 from removing the smearing and −0.01 from the dipolar fields between the atoms (without a sample's shape). Half the change in each element's spin–orbit energy is Ta +1.57, Mn −0.16, Fe −0.07. That splits what two elements cause together equally between them, and would add up to the first part if second order were exact.", "Orbital moments are means over a site's atoms, projected on orthogonalised (Löwdin) atomic orbitals, in second variation, and positive where parallel to the atom's spin.", "The dipolar part is summed over the spin density of the run without spin–orbit coupling. It leaves out each atom's field on itself, taking an atom to be all the points that lie nearest to it.", "In its projected form, r²SCAN sees the spin density only along the direction that is being tested, so a tilt of the spins away from that direction has no exchange field.", "The finest k-mesh has 3,456 points. The directions' energies are summed on it by tetrahedra, which have no smearing but converge more slowly with the k-mesh. The density, the spin and orbital moments and the elements' shares have a Gaussian smearing of 0.1 eV. The PAW data and the cutoff, of 561 eV, are the defaults of the DFT code."]}, "run_times": {"this_property": ["r²SCAN single point (8 atoms, 432 k-points, spin-polarised): 55 s on 4 vCPUs (Intel Xeon).", "NumPy and SciPy, dipolar sum over the spin density: 6 s on 4 vCPUs (Intel Xeon).", "r²SCAN single point with force-theorem magnetic anisotropy, continued from the converged state (8 atoms, 432 k-points, 3,456-point k-mesh for the non-self-consistent bands, spin-polarised): 9.0 min on 4 vCPUs (Intel Xeon).", "Together these used 40 vCPU-minutes."]}}